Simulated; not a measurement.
{"formula": "ZrRhSn", "space_group": "P-62c", "property": "dilute substitutional solute", "of": {"solute": "Ta"}, "method": {"name": "r²SCAN supercell, relaxed in a fixed cell and corrected for its strain", "program": "dft", "known_error": "In pure non-magnetic metals, plain r²SCAN missed 22 measured heats of solution by 0.13 eV on average and up to 0.5, 32 changes of volume by 0.6 Å³ and up to 3.8, with transition metals' the worst, and 18 bindings with a vacancy by 0.07 eV and up to 0.2, and all three heats at saturation were 0.3 to 0.7 eV too high; no compound was checked."}, "notes": ["One atom of Ta took the place of one of Zr or Sn or Rh in a supercell of 54 atoms that repeats every 10.4 Å, and the atoms were relaxed in the fixed cell. Each of four unlike sites was calculated.", "An element's sites are numbered in the order in which the structure lists them.", "The values leave out spin–orbit coupling."], "values": {"replaces": "Zr", "heat_of_solution_from_its_element_eV": 0.31, "chemical_potential_of_the_replaced_atom_for_that_heat_from_its_element_eV": -1.39, "heat_of_solution_at_saturation_eV": 0.76, "change_of_volume_Å3_per_solute_atom": -4.2}, "structure": {"cell": {"a": 7.352, "c": 7.299}, "sites": [["Zr", "6h", 0.0162, 0.4056, 0.25], ["Rh", "2b", 0, 0, 0.25], ["Rh", "4f", "1/3", "2/3", 0.5355], ["Sn", "6g", 0.7306, 0, 0]], "relaxed_in": "r²SCAN", "starting_structure": "a calculated one from the Materials Project"}, "ground_state": {"method": "r²SCAN", "program": "dft", "energy_above_hull_meV_per_atom": 0, "magnetic_order": "none"}, "notes_on_the_results": {"notes": ["Its heat of solution on Zr is 0.31 eV, counted from bcc Ta (space group Im-3m). That is for the growth of the host that favours the solute most, with a chemical potential, counted from the element at 0 K, of −1.39 eV for Zr, in equilibrium with solid Zr₂Rh₃Sn₂ (structure by analogy) and solid RhSn₂ from the Materials Project. The heat would be 0.74 eV on Sn, 1.53 eV on Rh1 and 1.85 eV on Rh2, in the growth that favours each. So those differences needn't be site preferences. The Ta prefers the site of Zr to that of Sn by 1.11 eV where the host is grown poorest in Zr, the site of Sn to that of Zr by 0.42 eV where it is poorest in Sn, and the site of Zr to that of Sn by 0.77 eV where it is poorest in Rh. At saturation the heat on Zr is 0.76 eV, with chemical potentials, counted from the elements at 0 K, of −0.07 eV for Ta and −1.01 eV for Zr, in equilibrium with solid TaRhSn from the Materials Project. The higher the heat at saturation, the less dissolves.", "With the Ta on Zr, relaxing moves the nearest atoms: 5 Rh by 0.07 Å inwards on average; 6 Sn by 0.02 Å inwards on average. The Ta ends 0.05 Å off the site, and as nearest neighbours has 5 Rh at 2.71 to 2.99 Å and 6 Sn at 3.04 to 3.19 Å. By the cell's stress and the host's bulk modulus, each atom of Ta would shrink the crystal by 4.2 Å³, or 22% of a mean atom's volume. The Ta has next to no moment.", "On Sn the Ta would change the volume by +0.6 Å³, and has 4 Rh at 2.59 Å, 6 Zr at 3.13 to 3.27 Å and 2 Sn at 3.26 Å. On Rh1 it would change the volume by +8.6 Å³, and has 6 Sn at 2.79 Å and 3 Zr at 2.98 Å. On Rh2 it would change the volume by +7.1 Å³, and has 3 Sn at 2.80 Å, 6 Zr at 2.91 Å and 1 Rh at 3.30 Å.", "No site between the atoms was calculated. Each cell was relaxed again after the Ta had been pushed 0.3 Å off its place, so that no symmetry could hold it. That gained no more than 0.02 eV. A lower form may still have been missed. Zero-point motion and the entropy of vibrations are left out."]}, "run_times": {"this_property": ["Choice of a supercell: 2 s on 16 vCPUs (AMD EPYC).", "r²SCAN single point, 11 runs: from 67 s (54 atoms, 3×3×3 k-mesh, spin-polarised) to 5.0 min (54 atoms, 175 k-points) on 16 vCPUs (AMD EPYC), summing to 25 min.", "r²SCAN relaxation in a fixed cell, 12 runs (54 atoms, 3×3×3 k-mesh): from 51 s to 2.4 min (both of those: 6 steps) on 16 vCPUs (AMD EPYC), summing to 20 min.", "Together these used 12 vCPU-hours.", "Its runs, timed or not, include those on the perfect crystal, but not any shared ones behind its elements' energies and its competing phases."]}}